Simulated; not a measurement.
{"formula": "Pt5Ag6", "space_group": "C2/m", "property": "electric field gradients and quadrupole couplings", "method": {"name": "r²SCAN", "program": "dft", "known_error": "In our tests on 74 crystals, 83 quadrupole couplings of various elements lay typically 10% from the measured ones, and within 25% four times in five, though small ones can be far off."}, "notes": ["Spin–orbit coupling is left out, which can move the gradients at and beside Pt. In our tests it moved some heavy elements' by next to nothing, and Bi's in Bi₂Se₃ by over half."], "caution": "Some of these results are doubtful; see the notes after them.", "structure": {"cell": {"a": 18.982, "b": 2.793, "c": 6.95, "beta": 104.02}, "sites": [["Pt", "2a", 0, 0, 0], ["Pt", "4i", 0.2705, 0, 0.173], ["Pt", "4i", 0.46, 0, 0.6521], ["Ag", "4i", 0.0929, 0, 0.718], ["Ag", "4i", 0.1817, 0, 0.4584], ["Ag", "4i", 0.3644, 0, 0.9091]], "relaxed_in": "r²SCAN", "starting_structure": "a calculated one from the Alexandria database"}, "values": {"sites": null}, "ground_state": {"method": "r²SCAN", "program": "dft", "energy_above_hull_meV_per_atom": 41, "magnetic_order": "none"}, "notes_on_the_results": {"notes": ["The gradients are for atoms at rest. Vzz is the tensor's principal value of largest size, in 10²¹ V/m², and η its asymmetry. A site's number counts its element's sites in the structure's order. None is given as a value, since a gradient at Pt didn't settle.", "At Pt1, Vzz = −2.05 at 39° to its shortest bond (to Pt) and η = 0.52. A coarser mesh of k-points changes it by 24%.", "The gradient at Pt2 didn't settle, since its Vzz of about −1.78 changes by 0.46 on a coarser mesh of k-points.", "At Pt3, Vzz = +1.93 at 37° to its shortest bond (to Pt) and η = 0.93. A coarser mesh of k-points changes it by 12%.", "By Löwdin's projections, Pt1's d orbitals hold 9.08 electrons, and dxy + dx²−y² − (dxz + dyz)/2 − dz² is +0.08, with z along the axis of Vzz; Pt3's d orbitals hold 9.15 electrons, and dxy + dx²−y² − (dxz + dyz)/2 − dz² is −0.01, with z along the axis of Vzz. These counts move charge from anions to cations, so they compare only between sites with like neighbours, and to about 0.03 electron. A positive imbalance makes Vzz more positive, but uneven p orbitals, which aren't counted, often outweigh it.", "Vzz at other sites: Ag1 −4.23, Ag2 +2.40, Ag3 −6.03.", "At another element's site that isn't called unsure, a coarser mesh of k-points may change the gradient by up to a quarter, or by 0.04 × 10²¹ V/m² where it is small."]}, "run_times": {"this_property": ["r²SCAN single point with electric field gradients, 2 runs (11 atoms, 800 eV cutoff): 69 s (560 k-points) and 1.8 min (1,125 k-points) on 16 vCPUs (Intel Xeon).", "r²SCAN single point (11 atoms, 560 k-points): 17 s on 16 vCPUs (AMD EPYC).", "Together these used 52 vCPU-minutes."]}}